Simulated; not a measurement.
{"subject": "Diffusion of F as an interstitial along the coincidence interface of RuAl(110) with N-terminated TiN(111)", "series": ["Interstitials diffusing along the coincidence interface of RuAl(110) with N-terminated TiN(111), in which the moving element changes", "Diffusion of F as an interstitial along interfaces of RuAl (CsCl type), in which the liner or cap changes"], "method": "Plane-wave PAW r²SCAN, at a cutoff of 570 eV, with no spin–orbit coupling, zero-point energy, tunnelling or entropy. The periodic cell has 303 sites and one defect, 8.9 Å from its images. Its size is fixed, as are the atoms at its second interface, 12.1 Å away through the RuAl and 8.9 Å on the other side. The perfect crystal's cell has 128 sites, and meshes that are about as dense. A learned potential proposed the defect's forms and the hops between them, some of several atoms at once, from 4.5 Å into the RuAl, where heights are negative, to 1.0 Å beyond the interface. The guest wasn't tried on the sites of the TiN or inside that, where it may lie lower. An optimiser of ours then relaxed on r²SCAN's forces the forms that might be lowest, and the forms and saddles of the lowest routes, aiming at 0.03 eV/Å, on 3 k-points and with a Gaussian smearing of 0.25 eV. Those runs had no spin. For some lesser hop it found only a path that stays under the route's top, and no saddle. Hops in which atoms pass from site to site in a ring round the cell, or that take an antisite about half its width from the rest of the defect, were left out. Each relaxed hop was traced from end to end, in steps that move no atom by more than about 1 Å, so a short one may have no points but its ends and its top. No frequencies were calculated. Each energy is a single point on 18 k-points, with a search for lower electronic states, extrapolated from a smearing of 0.15 eV. There the program solves a few k-points and interpolates to the rest, and the search's trials take a coarser mesh. The other methods are such single points on r²SCAN's deciding structures, on 18 k-points, scaled to their own volume of RuAl: PBEsol (510 eV, lengths × 0.9975) and RPBE (510 eV, lengths × 1.0131). Lengths, charges and moments are r²SCAN's. A route is a chain of hops that carries F on without end, at least partly along the named direction, and its migration barrier is its highest point over that defect's lowest form. Each migration barrier counts from the lowest state in its own cell, so where the interface binds the mover it can have a higher one than the crystal and still carry more.", "known_errors": "In random cases without a gap, a second search, twice as hard and on another potential, changed the easiest direction's value by 0.03 eV on average (2% of the mean value), and by over 0.1 eV in 4 of 32, and the other direction's by 0.02 eV on average (1% of the mean value), and by over 0.1 eV in 3 of 32. In tests, mostly of metals' grain boundaries, a new search in a cell of about twice the area changed the easiest direction's value by 0.15 eV on average (8% of the mean value), and by over 0.1 eV in 7 of 12, and the other direction's by 0.13 eV on average (6% of the mean value), and by over 0.1 eV in 3 of 11. One ordered boundary or interface at 0 K isn't a real one, which is more disordered and has many routes.", "lab_check": "This sort missed its lab check, of activation energies along wires' interfaces. Differences between liners or caps were off by 0.39 eV, or 128% of their measured size. Real liners and caps are often amorphous, and ours are crystals.", "clean_interface": {"method": "r²SCAN", "surface_cells_of_wire_and_partner": [13, 21], "angle_between_their_shortest_lattice_vectors_deg": 11.3, "wire_strain_percent": 0, "partner_principal_strains_percent": [1.7, -1.2], "wire_thickness_A": 12.1, "partner_thickness_A": 8.9, "wire_atoms_in_a_full_layer": 26, "wire_atoms_added_at_the_interface": 0, "wires_outer_layers": [{"atoms": 26, "spacing_from_the_partners_first_layer_A": 1.68}], "pairs_across_the_interface": {"Al-N": {"shortest_A": 1.88, "within_2.3_A": {"pairs_per_nm2": 9.2, "mean_A": 2.01}}, "Al-Ti": {"shortest_A": 2.77, "within_3.37_A": {"pairs_per_nm2": 12.8, "mean_A": 3.13}}, "Ru-N": {"shortest_A": 1.94, "within_2.6_A": {"pairs_per_nm2": 14.1, "mean_A": 2.15}}, "Ru-Ti": {"shortest_A": 2.65, "within_3.67_A": {"pairs_per_nm2": 20.2, "mean_A": 3.22}}}, "work_of_separation_J_m2": 2.64, "work_of_parting_one_layer_within_the_wire_J_m2": 4.56, "found_by": "learned potentials' searches over translations and the number of the wire's formula units, with the lowest forms relaxed in r²SCAN. The orientation and termination were chosen, and the interface was kept sharp."}, "doubts": ["Some of these results are doubtful; see the notes after them."], "in_the_perfect_crystal": [{"defect": "F as an interstitial", "searched": {"PET-MAD": {"starts": 23, "forms": 2, "paths": 60}, "r²SCAN": {"forms": 2, "paths": 11, "further_tops_looked_at": 5}}, "forms": [{"form": "A", "F": {"neighbours_A": {"Al": [1.89, 1.89], "Ru": [2.11, 2.11]}, "next_atom_beyond_those_A": 2.74, "Voronoi_volume_A3": 10.1, "Bader_charge_e": -0.96, "moment_muB": 0.0}, "over_the_lowest_form_eV": {"r²SCAN": 0.0}}, {"form": "B", "F": {"neighbours_A": {"Al": [1.85, 1.85], "Ru": [2.24, 2.26, 2.27, 2.29]}, "next_atom_beyond_those_A": 3.35, "Voronoi_volume_A3": 9.4, "Bader_charge_e": -0.96, "moment_muB": 0.0}, "over_the_lowest_form_eV": {"r²SCAN": 0.17}}], "main_hops": [{"hop": 1, "between_forms": ["A", "A"], "atoms_that_move_A": [["F", 2.98], ["Ru", 0.9]], "F_at_the_top": {"neighbours_A": {"Al": [1.87, 2.25, 2.28], "Ru": [2.09, 2.09]}, "next_atom_beyond_those_A": 2.63, "Voronoi_volume_A3": 10.2, "Bader_charge_e": -0.96, "moment_muB": 0.0}, "top_over_its_two_ends_eV": {"r²SCAN": [0.12, 0.12]}, "top_over_the_lowest_form_eV": {"r²SCAN": 0.12}}], "lowest_route_in_any_direction": {"hops_in_a_repeat": 2, "repeat_A": 2.98, "highest_hop": 1, "migration_barrier_eV": {"r²SCAN": 0.12, "PBEsol": 0.12, "RPBE": 0.1}}}], "at_the_interface": [{"defect": "F as an interstitial", "searched": {"PET-MAD": {"starts": 224, "forms": 78, "paths": 414}, "r²SCAN": {"forms": 16, "paths": 10, "further_tops_looked_at": 6}}, "forms": [{"form": "A", "F": {"height_A": -1.22, "neighbours_A": {"Al": [1.88, 2.1], "Ru": [2.06]}, "next_atom_beyond_those_A": 2.46, "Voronoi_volume_A3": 11.0, "Bader_charge_e": -0.92}, "atoms_between_sites": ["F", "Ru"], "host_atoms_well_off_their_sites": 1, "over_the_lowest_form_eV": {"r²SCAN": 0.0}}, {"form": "B", "F": {"height_A": -1.11, "neighbours_A": {"Al": [1.94, 1.98], "Ru": [2.06]}, "next_atom_beyond_those_A": 2.26, "Voronoi_volume_A3": 10.4, "Bader_charge_e": -0.92}, "atoms_between_sites": ["F", "Ru"], "host_atoms_well_off_their_sites": 1, "over_the_lowest_form_eV": {"r²SCAN": 0.02}}, {"form": "C", "F": {"height_A": -1.12, "neighbours_A": {"Al": [1.88, 2.0], "Ru": [2.04, 2.21]}, "next_atom_beyond_those_A": 2.54, "Voronoi_volume_A3": 10.3, "Bader_charge_e": -0.93}, "over_the_lowest_form_eV": {"r²SCAN": 0.03}}, {"form": "D", "F": {"height_A": -0.77, "neighbours_A": {"Al": [1.79, 1.81]}, "next_atom_beyond_those_A": 2.24, "Voronoi_volume_A3": 9.4, "Bader_charge_e": -0.95}, "over_the_lowest_form_eV": {"r²SCAN": 0.41}}, {"form": "E", "F": {"height_A": -1.02, "neighbours_A": {"Al": [1.92, 2.05], "Ru": [2.11, 2.16]}, "next_atom_beyond_those_A": 2.39, "Voronoi_volume_A3": 10.1, "Bader_charge_e": -0.94, "moment_muB": 0.01}, "atoms_between_sites": ["F", "Ru"], "over_the_lowest_form_eV": {"r²SCAN": 0.59}}, {"form": "F", "F": {"height_A": -1.12, "neighbours_A": {"Al": [1.89, 2.17], "Ru": [2.14]}, "next_atom_beyond_those_A": 2.47, "Voronoi_volume_A3": 11.3, "Bader_charge_e": -0.92}, "atoms_between_sites": ["F", "Ru"], "host_atoms_well_off_their_sites": 1, "over_the_lowest_form_eV": {"r²SCAN": 0.64}}, {"form": "G", "F": {"height_A": -0.97, "neighbours_A": {"Al": [1.8, 2.22], "Ru": [2.07, 2.2], "N": [2.4]}, "next_atom_beyond_those_A": 2.68, "Voronoi_volume_A3": 10.6, "Bader_charge_e": -0.9}, "atoms_between_sites": ["F", "Ru"], "host_atoms_well_off_their_sites": 1, "over_the_lowest_form_eV": {"r²SCAN": 0.71}}], "main_hops": [{"hop": 1, "between_forms": ["E", "A"], "atoms_that_move_A": [["F", 2.48], ["Ru", 1.23]], "F_at_the_top": {"height_A": -1.58, "neighbours_A": {"Al": [1.93, 1.95], "Ru": [2.16, 2.2]}, "next_atom_beyond_those_A": 2.5, "Voronoi_volume_A3": 10.7, "Bader_charge_e": -0.95}, "top_over_its_two_ends_eV": {"r²SCAN": [0.6, 1.18]}, "top_over_the_lowest_form_eV": {"r²SCAN": 1.18}}, {"hop": 2, "between_forms": ["F", "E"], "atoms_that_move_A": [["Ru", 1.22]], "Ru_at_the_top": {"height_A": -0.5, "neighbours_A": {"N": [1.91], "F": [2.07]}, "next_atom_beyond_those_A": 2.35, "Voronoi_volume_A3": 11.2, "Bader_charge_e": -0.21}, "top_over_its_two_ends_eV": {"r²SCAN": [0.67, 0.72]}, "top_over_the_lowest_form_eV": {"r²SCAN": 1.3}}, {"hop": 3, "between_forms": ["G", "F"], "atoms_that_move_A": [["F", 2.19], ["Ru", 1.57]], "F_at_the_top": {"height_A": -1.28, "neighbours_A": {"Al": [1.77, 2.16], "Ru": [2.02, 2.31]}, "next_atom_beyond_those_A": 2.48, "Voronoi_volume_A3": 10.5, "Bader_charge_e": -0.93}, "top_over_its_two_ends_eV": {"r²SCAN": [0.64, 0.71]}, "top_over_the_lowest_form_eV": {"r²SCAN": 1.35}}, {"hop": 4, "between_forms": ["D", "G"], "atoms_that_move_A": [["F", 1.8], ["Ru", 0.95]], "F_at_the_top": {"height_A": -0.93, "neighbours_A": {"Al": [1.77, 1.92]}, "next_atom_beyond_those_A": 2.25, "Voronoi_volume_A3": 10.5, "Bader_charge_e": -0.94}, "top_over_its_two_ends_eV": {"r²SCAN": [0.99, 0.69]}, "top_over_the_lowest_form_eV": {"r²SCAN": 1.4}}], "lowest_route_along_[001]": {"hops_in_a_repeat": 9, "repeat_A": {"[001]": 2.98, "[1-10]": 8.44}, "highest_hop": 4, "migration_barrier_eV": {"r²SCAN": 1.4, "PBEsol": 1.44, "RPBE": 1.35}}, "lowest_route_along_[1-10]": {"hops_in_a_repeat": 9, "repeat_A": {"[001]": 2.98, "[1-10]": 8.44}, "highest_hop": 4, "migration_barrier_eV": {"r²SCAN": 1.4, "PBEsol": 1.44, "RPBE": 1.35}}}], "result": {"in the perfect crystal": {"migration_barrier_eV": {"r²SCAN": 0.12, "PBEsol": 0.12, "RPBE": 0.1}}, "along [001]": {"migration_barrier_eV": {"r²SCAN": 1.4, "PBEsol": 1.44, "RPBE": 1.35}}, "along [1-10]": {"migration_barrier_eV": {"r²SCAN": 1.4, "PBEsol": 1.44, "RPBE": 1.35}}, "segregation_energy_eV_negative_if_bound": {"r²SCAN": -1.71, "PBEsol": -1.89, "RPBE": -1.69}, "easiest_top_over_the_lowest_state_in_the_perfect_crystal_eV": {"r²SCAN": -0.31, "PBEsol": -0.45, "RPBE": -0.34}, "easiest_direction_less_the_perfect_crystal_eV": {"r²SCAN": 1.28, "PBEsol": 1.32, "RPBE": 1.25}, "agreement": "The methods agree on the sign. In r²SCAN, PBEsol and RPBE the migration barrier is higher along the interface. They span 0.07 eV, or 5% of the largest.", "with_the_segregation_energy_counted": {"about": "That difference plus the segregation energy is the change in the activation energy of the flux that this defect carries, while it's dilute and in equilibrium with the perfect crystal. A strongly bound one soon fills its sites, and then gains less. Another defect may carry more.", "easiest_direction_less_the_perfect_crystal_eV": {"r²SCAN": -0.43, "PBEsol": -0.57, "RPBE": -0.43}, "agreement": "The methods agree on the sign. In r²SCAN, PBEsol and RPBE that flux has a lower activation energy along the interface. They span 0.14 eV, or 25% of the largest."}, "log10_rates": {"about": "The common logarithm of (kT/h) exp(−E/kT), per second, with that migration barrier as E. The prefactor is assumed, and entropies and correlation are left out, so it may be off by a few powers of ten. It's for a defect that is already there.", "at_100_C": {"easiest direction": {"r²SCAN": -6.0, "PBEsol": -6.6, "RPBE": -5.3, "spread": 1.3}, "perfect crystal": {"r²SCAN": 11.3, "PBEsol": 11.3, "RPBE": 11.5, "spread": 0.2}}, "at_400_C": {"easiest direction": {"r²SCAN": 2.7, "PBEsol": 2.4, "RPBE": 3.0, "spread": 0.6}, "perfect crystal": {"r²SCAN": 12.2, "PBEsol": 12.2, "RPBE": 12.4, "spread": 0.2}}}}, "structures": {"of": "F as an interstitial, at the interface, relaxed in r²SCAN", "cell_A": [[-2.9827, 8.4365, 0.0], [-17.8964, -4.2182, 0.0], [0.0428, -0.6317, 20.9972]], "interface_at_z_A": 10.5, "symbols": "Ru Al Ru Al Ru Al Ru Al Ru Al Ru Al Ru Al Ru Al Ru Al Ru Al Ru Al Ru Al Ru Al Ti Ti Ti Ti Ti Ti Ti Ti Ti Ti Ti Ti Ti Ti Ti Ti Ti Ti Ti Ti Ti N N N N N N N N N N N N N N N N N N N N N Ru Al Ru Al Ru Al Ru Al Ru Al Ru Al Ru Al Ru Al Ru Al Ru Al Ru Al Ru Al Ru Al Ru Al Ru Al Ru Al Ru Al Ru Al Ru Al Ru Al Ru Al Ru Al Ru Al Ru Al Ru Al Ru Al Ru Al Ru Al Ru Al Ru Al Ru Al Ru Al Ru Al Ru Al Ru Al Ru Al Ru Al Ru Al Ru Al Ru Al Ru Al Ru Al Ru Al Ru Al Ru Al Ru Al Ru Al Ru Al Ru Al Ru Al Ru Al Ru Al Ru Al Ru Al Ru Al Ru Al Ru Al Ru Al Ru Al Ru Al Ru Al Ru Al Ru Al Ru Al Ru Al N N N N N N N N N N N N N N N N N N N N N Ti Ti Ti Ti Ti Ti Ti Ti Ti Ti Ti Ti Ti Ti Ti Ti Ti Ti Ti Ti Ti N N N N N N N N N N N N N N N N N N N N N Ti Ti Ti Ti Ti Ti Ti Ti Ti Ti Ti Ti Ti Ti Ti Ti Ti Ti Ti Ti Ti N N N N N N N N N N N N N N N N N N N N N F", "lowest_form_A": [[2.6, -5.1, 20.08], [4.07, -2.96, 20.23], [2.6, -0.89, 20.22], [7.05, -7.25, 20.27], [5.61, -5.18, 19.99], [7.02, -2.95, 20.13], [5.53, -0.87, 20.19], [10.07, -7.24, 20.22], [8.58, -5.18, 19.93], [9.94, -2.94, 20.15], [8.48, -0.85, 20.08], [10.05, 1.24, 20.07], [11.48, -5.02, 20.03], [12.95, -2.95, 20.23], [11.48, -0.91, 20.07], [12.98, 1.25, 20.24], [14.46, -5.02, 19.99], [15.9, -2.94, 20.19], [14.42, -0.83, 20.17], [15.91, 1.29, 20.24], [17.39, -5.05, 20.1], [18.9, -2.94, 20.0], [17.35, -0.87, 20.23], [1.04, -3.0, 20.2], [17.5, 3.38, 20.18], [4.07, -7.22, 20.16], [9.65, 1.23, 17.33], [9.64, -6.64, 17.4], [6.63, -6.01, 17.51], [14.61, 2.84, 17.38], [14.6, -4.99, 17.34], [11.64, -4.39, 17.37], [8.69, -3.79, 17.4], [5.67, -3.2, 17.34], [4.65, -8.25, 17.39], [19.56, -3.42, 17.26], [16.62, -2.8, 17.28], [13.67, -2.16, 17.41], [10.69, -1.56, 17.45], [7.67, -1.01, 17.46], [4.68, -0.43, 17.42], [3.65, -5.4, 17.45], [18.61, -0.58, 17.48], [15.66, 0.02, 17.44], [12.64, 0.64, 17.35], [2.67, -2.58, 17.34], [17.58, 2.24, 17.33], [12.95, -5.62, 18.62], [10.05, -4.92, 18.53], [7.0, -4.25, 18.61], [17.94, -3.88, 18.43], [14.98, -3.34, 18.5], [12.02, -2.62, 18.53], [9.03, -2.16, 18.51], [5.99, -1.6, 18.4], [4.98, -6.58, 18.49], [2.0, -6.07, 18.4], [16.96, -1.17, 18.32], [13.97, -0.44, 18.32], [10.95, 0.21, 18.43], [7.99, 0.69, 18.52], [8.03, -7.13, 18.57], [3.89, -3.72, 18.49], [0.98, -3.05, 18.32], [15.96, 1.76, 18.38], [12.97, 2.33, 18.62], [3.01, -0.92, 18.32], [3.0, -8.7, 18.33], [2.51, -2.35, 1.2], [4.01, -0.25, 1.31], [5.46, -6.58, 1.22], [6.97, -4.48, 1.24], [5.51, -2.39, 1.18], [7.02, -0.25, 1.24], [8.5, -6.56, 1.23], [9.95, -4.47, 1.26], [8.47, -2.39, 1.15], [9.96, -0.26, 1.2], [8.49, 1.89, 1.18], [12.97, -4.46, 1.27], [11.43, -2.39, 1.2], [12.9, -0.25, 1.27], [11.42, 1.88, 1.15], [15.91, -4.45, 1.26], [14.42, -2.36, 1.21], [15.89, -0.23, 1.34], [14.4, 1.87, 1.24], [18.85, -4.46, 1.25], [17.42, -2.32, 1.18], [18.94, -0.23, 1.26], [17.4, 1.86, 1.2], [0.97, -0.25, 1.3], [2.46, -6.58, 1.16], [4.0, -4.47, 1.24], [2.48, -0.24, 3.36], [6.98, -6.58, 3.33], [5.47, -4.47, 3.34], [6.98, -2.37, 3.32], [5.5, -0.26, 3.33], [9.98, -6.59, 3.33], [8.46, -4.48, 3.34], [9.95, -2.38, 3.32], [8.48, -0.27, 3.3], [9.97, 1.85, 3.31], [11.46, -4.48, 3.34], [12.94, -2.36, 3.33], [11.43, -0.26, 3.32], [12.91, 1.86, 3.32], [14.43, -4.47, 3.34], [15.93, -2.35, 3.33], [14.41, -0.25, 3.37], [15.91, 1.86, 3.34], [17.4, -4.46, 3.35], [18.89, -2.35, 3.32], [17.42, -0.25, 3.36], [0.99, -2.35, 3.32], [17.38, 3.98, 3.34], [3.95, -6.58, 3.32], [2.5, -4.46, 3.35], [4.0, -2.35, 3.33], [5.47, -6.57, 5.42], [6.96, -4.49, 5.46], [5.48, -2.36, 5.47], [7.02, -0.27, 5.43], [8.49, -6.61, 5.42], [9.99, -4.49, 5.41], [8.47, -2.39, 5.41], [9.94, -0.28, 5.46], [11.48, -6.6, 5.41], [12.97, -4.47, 5.46], [11.47, -2.37, 5.41], [12.92, -0.25, 5.45], [11.44, 1.85, 5.44], [15.91, -4.47, 5.46], [14.44, -2.36, 5.46], [15.92, -0.24, 5.46], [14.41, 1.86, 5.44], [18.86, -4.46, 5.45], [17.39, -2.35, 5.47], [18.88, -0.24, 5.47], [17.39, 1.87, 5.44], [0.98, -0.24, 5.44], [2.46, -6.56, 5.44], [3.98, -4.46, 5.49], [2.47, -2.36, 5.42], [3.98, -0.26, 5.42], [5.5, -4.46, 7.66], [7.01, -2.42, 7.52], [5.51, -0.19, 7.5], [10.07, -6.6, 7.49], [8.54, -4.53, 7.51], [9.99, -2.39, 7.44], [8.44, -0.3, 7.61], [9.96, 1.83, 7.52], [11.49, -4.49, 7.54], [12.98, -2.37, 7.52], [11.45, -0.26, 7.57], [12.9, 1.84, 7.52], [14.46, -4.49, 7.64], [15.9, -2.35, 7.58], [14.43, -0.23, 7.58], [15.91, 1.86, 7.53], [17.36, -4.5, 7.6], [18.84, -2.35, 7.54], [17.39, -0.22, 7.63], [0.97, -2.32, 7.51], [20.33, -4.47, 7.56], [3.93, -6.55, 7.48], [2.43, -4.41, 7.62], [3.92, -2.37, 7.47], [2.49, -0.23, 7.54], [6.98, -6.59, 7.48], [5.86, -3.05, 10.38], [7.13, -0.4, 9.88], [8.52, -6.79, 9.58], [10.04, -4.58, 9.56], [8.61, -2.43, 9.56], [10.02, -0.33, 9.62], [11.52, -6.65, 9.69], [12.94, -4.5, 9.55], [11.5, -2.44, 9.62], [12.95, -0.3, 9.56], [11.45, 1.77, 9.81], [15.86, -4.49, 9.72], [14.44, -2.34, 9.72], [15.95, -0.3, 9.64], [14.41, 1.76, 9.76], [18.8, -4.45, 9.57], [17.42, -2.39, 9.72], [18.84, -0.29, 9.68], [17.3, 1.94, 9.85], [0.92, -0.16, 9.52], [2.44, -6.58, 9.61], [3.84, -4.52, 9.58], [2.17, -2.26, 9.76], [3.78, -0.15, 9.66], [5.38, -6.53, 9.56], [7.24, -4.76, 9.51], [8.0, -7.18, 11.48], [5.01, -6.52, 11.48], [2.02, -5.85, 11.41], [12.94, -5.57, 11.18], [9.97, -4.98, 11.43], [7.04, -4.35, 11.42], [4.0, -3.72, 11.31], [18.86, 1.01, 11.22], [17.92, -3.92, 11.28], [14.97, -3.45, 11.36], [11.95, -2.79, 11.47], [8.96, -2.05, 11.49], [6.1, -1.37, 11.43], [3.07, -0.93, 11.29], [20.87, -4.53, 11.25], [16.88, -1.08, 11.29], [13.9, -0.61, 11.26], [10.94, 0.11, 11.3], [8.02, 0.65, 11.39], [15.86, 1.7, 11.27], [12.96, 2.39, 11.18], [6.36, 0.2, 12.5], [6.34, -7.62, 12.44], [3.34, -7.02, 12.37], [11.32, 1.76, 12.46], [11.32, -6.06, 12.42], [8.32, -5.45, 12.42], [5.33, -4.84, 12.4], [2.34, -4.26, 12.48], [16.27, 3.4, 12.4], [16.26, -4.46, 12.47], [13.28, -3.87, 12.44], [10.27, -3.25, 12.34], [7.36, -2.62, 12.47], [4.39, -2.04, 12.4], [1.39, -1.44, 12.3], [18.23, -2.23, 12.34], [15.22, -1.67, 12.34], [12.26, -1.07, 12.39], [9.32, -0.43, 12.53], [17.24, 0.55, 12.41], [14.28, 1.16, 12.43], [9.65, -6.59, 13.74], [6.66, -6.01, 13.74], [3.68, -5.39, 13.7], [14.6, -5.01, 13.69], [11.64, -4.4, 13.72], [8.66, -3.79, 13.75], [5.68, -3.18, 13.71], [2.68, -2.55, 13.65], [19.57, -3.37, 13.64], [16.59, -2.78, 13.66], [13.62, -2.2, 13.68], [10.65, -1.59, 13.72], [7.68, -0.97, 13.78], [4.68, -0.38, 13.74], [4.66, -8.23, 13.67], [18.58, -0.56, 13.65], [15.6, 0.01, 13.64], [12.63, 0.62, 13.65], [9.66, 1.25, 13.7], [17.59, 2.24, 13.62], [14.6, 2.82, 13.64], [8.01, 0.72, 14.96], [8.0, -7.13, 14.98], [4.99, -6.53, 14.93], [12.94, 2.31, 14.89], [12.98, -5.54, 14.91], [10.01, -4.93, 14.93], [7.0, -4.36, 14.95], [4.02, -3.72, 14.91], [3.02, -8.76, 14.82], [17.91, -3.96, 14.84], [14.93, -3.34, 14.89], [11.97, -2.72, 14.93], [9.0, -2.12, 14.97], [6.01, -1.5, 14.95], [3.01, -0.93, 14.88], [1.98, -5.93, 14.88], [16.93, -1.11, 14.86], [13.95, -0.51, 14.87], [10.99, 0.12, 14.91], [1.01, -3.1, 14.87], [15.9, 1.71, 14.87], [11.31, -6.05, 16.15], [8.33, -5.47, 16.19], [5.33, -4.9, 16.17], [16.26, -4.48, 16.1], [13.29, -3.85, 16.15], [10.32, -3.24, 16.16], [7.33, -2.67, 16.15], [4.34, -2.05, 16.11], [3.34, -7.07, 16.06], [18.24, -2.24, 16.06], [15.27, -1.64, 16.08], [12.3, -1.03, 16.12], [9.32, -0.45, 16.14], [6.35, 0.15, 16.16], [6.34, -7.65, 16.12], [2.34, -4.28, 16.1], [17.26, 0.56, 16.06], [14.29, 1.18, 16.08], [11.32, 1.78, 16.11], [1.35, -1.42, 16.06], [19.24, -5.07, 16.05], [4.75, -1.72, 9.28]], "top_of_the_easiest_route_A": [[2.6, -5.1, 20.08], [4.07, -2.96, 20.23], [2.6, -0.89, 20.22], [7.05, -7.25, 20.27], [5.61, -5.18, 19.99], [7.02, -2.95, 20.13], [5.53, -0.87, 20.19], [10.07, -7.24, 20.22], [8.58, -5.18, 19.93], [9.94, -2.94, 20.15], [8.48, -0.85, 20.08], [10.05, 1.24, 20.07], [11.48, -5.02, 20.03], [12.95, -2.95, 20.23], [11.48, -0.91, 20.07], [12.98, 1.25, 20.24], [14.46, -5.02, 19.99], [15.9, -2.94, 20.19], [14.42, -0.83, 20.17], [15.91, 1.29, 20.24], [17.39, -5.05, 20.1], [18.9, -2.94, 20.0], [17.35, -0.87, 20.23], [1.04, -3.0, 20.2], [17.5, 3.38, 20.18], [4.07, -7.22, 20.16], [9.65, 1.23, 17.33], [9.64, -6.64, 17.4], [6.63, -6.01, 17.51], [14.61, 2.84, 17.38], [14.6, -4.99, 17.34], [11.64, -4.39, 17.37], [8.69, -3.79, 17.4], [5.67, -3.2, 17.34], [4.65, -8.25, 17.39], [19.56, -3.42, 17.26], [16.62, -2.8, 17.28], [13.67, -2.16, 17.41], [10.69, -1.56, 17.45], [7.67, -1.01, 17.46], [4.68, -0.43, 17.42], [3.65, -5.4, 17.45], [18.61, -0.58, 17.48], [15.66, 0.02, 17.44], [12.64, 0.64, 17.35], [2.67, -2.58, 17.34], [17.58, 2.24, 17.33], [12.95, -5.62, 18.62], [10.05, -4.92, 18.53], [7.0, -4.25, 18.61], [17.94, -3.88, 18.43], [14.98, -3.34, 18.5], [12.02, -2.62, 18.53], [9.03, -2.16, 18.51], [5.99, -1.6, 18.4], [4.98, -6.58, 18.49], [2.0, -6.07, 18.4], [16.96, -1.17, 18.32], [13.97, -0.44, 18.32], [10.95, 0.21, 18.43], [7.99, 0.69, 18.52], [8.03, -7.13, 18.57], [3.89, -3.72, 18.49], [0.98, -3.05, 18.32], [15.96, 1.76, 18.38], [12.97, 2.33, 18.62], [3.01, -0.92, 18.32], [3.0, -8.7, 18.33], [2.5, -2.36, 1.2], [4.01, -0.25, 1.31], [5.46, -6.58, 1.21], [6.96, -4.49, 1.23], [5.51, -2.39, 1.17], [7.01, -0.26, 1.24], [8.49, -6.56, 1.23], [9.94, -4.47, 1.25], [8.46, -2.39, 1.16], [9.96, -0.26, 1.21], [8.49, 1.88, 1.18], [12.96, -4.47, 1.27], [11.43, -2.39, 1.2], [12.89, -0.26, 1.27], [11.41, 1.87, 1.15], [15.9, -4.46, 1.27], [14.41, -2.36, 1.22], [15.88, -0.24, 1.34], [14.39, 1.86, 1.24], [18.84, -4.47, 1.25], [17.41, -2.33, 1.18], [18.93, -0.24, 1.26], [17.39, 1.86, 1.2], [0.97, -0.26, 1.3], [2.46, -6.58, 1.16], [3.99, -4.48, 1.23], [2.48, -0.25, 3.36], [6.97, -6.59, 3.33], [5.46, -4.48, 3.32], [6.97, -2.38, 3.32], [5.49, -0.26, 3.35], [9.97, -6.59, 3.33], [8.45, -4.48, 3.32], [9.94, -2.38, 3.32], [8.47, -0.28, 3.32], [9.95, 1.84, 3.32], [11.45, -4.49, 3.34], [12.92, -2.37, 3.34], [11.42, -0.27, 3.34], [12.9, 1.84, 3.33], [14.42, -4.48, 3.35], [15.92, -2.36, 3.33], [14.4, -0.27, 3.37], [15.9, 1.85, 3.34], [17.39, -4.47, 3.35], [18.87, -2.36, 3.32], [17.41, -0.26, 3.36], [0.99, -2.36, 3.33], [17.37, 3.96, 3.34], [3.93, -6.59, 3.3], [2.48, -4.47, 3.34], [3.98, -2.37, 3.31], [5.42, -6.6, 5.38], [6.92, -4.49, 5.41], [5.45, -2.37, 5.43], [6.98, -0.28, 5.48], [8.47, -6.6, 5.42], [9.97, -4.49, 5.4], [8.44, -2.38, 5.44], [9.92, -0.28, 5.48], [11.44, -6.62, 5.44], [12.94, -4.49, 5.46], [11.44, -2.37, 5.43], [12.91, -0.27, 5.46], [11.43, 1.83, 5.44], [15.9, -4.49, 5.46], [14.43, -2.38, 5.45], [15.91, -0.26, 5.46], [14.4, 1.84, 5.44], [18.85, -4.48, 5.45], [17.38, -2.37, 5.47], [18.87, -0.26, 5.46], [17.38, 1.84, 5.44], [0.95, -0.27, 5.43], [2.45, -6.59, 5.43], [3.95, -4.48, 5.45], [2.47, -2.37, 5.43], [3.99, -0.26, 5.45], [5.43, -4.5, 7.57], [6.9, -2.44, 7.48], [5.48, -0.3, 7.61], [10.0, -6.66, 7.56], [8.46, -4.63, 7.42], [9.95, -2.41, 7.49], [8.43, -0.34, 7.71], [9.96, 1.81, 7.51], [11.43, -4.52, 7.56], [12.97, -2.39, 7.5], [11.43, -0.3, 7.6], [12.89, 1.82, 7.52], [14.45, -4.51, 7.62], [15.9, -2.38, 7.58], [14.43, -0.25, 7.58], [15.9, 1.84, 7.53], [17.36, -4.52, 7.6], [18.83, -2.38, 7.54], [17.38, -0.24, 7.63], [0.97, -2.37, 7.53], [20.33, -4.51, 7.56], [3.92, -6.6, 7.46], [2.43, -4.46, 7.6], [3.92, -2.37, 7.51], [2.45, -0.28, 7.54], [6.89, -6.65, 7.39], [5.19, -2.39, 9.73], [6.77, 0.16, 9.93], [8.21, -6.57, 9.49], [10.22, -4.71, 9.7], [7.75, -1.9, 9.89], [10.03, -0.42, 9.66], [11.62, -6.67, 9.68], [12.99, -4.52, 9.54], [11.58, -2.46, 9.62], [12.97, -0.3, 9.56], [11.46, 1.76, 9.82], [15.87, -4.5, 9.72], [14.44, -2.36, 9.71], [15.96, -0.32, 9.64], [14.43, 1.76, 9.77], [18.8, -4.46, 9.57], [17.41, -2.4, 9.72], [18.86, -0.3, 9.66], [17.3, 1.92, 9.85], [0.92, -0.22, 9.51], [2.45, -6.61, 9.6], [3.88, -4.54, 9.56], [2.34, -2.28, 9.79], [3.86, -0.24, 9.57], [5.38, -6.58, 9.56], [6.77, -4.4, 9.65], [8.09, -7.15, 11.45], [5.01, -6.52, 11.47], [2.03, -5.84, 11.39], [12.96, -5.56, 11.19], [9.99, -4.92, 11.54], [7.03, -4.37, 11.51], [4.15, -3.7, 11.27], [18.91, 1.02, 11.17], [17.93, -3.92, 11.28], [14.97, -3.44, 11.37], [11.93, -2.79, 11.49], [9.01, -2.07, 11.45], [6.21, -1.38, 11.24], [3.04, -0.87, 11.29], [20.87, -4.53, 11.24], [16.89, -1.07, 11.29], [13.91, -0.61, 11.26], [10.94, 0.12, 11.3], [7.97, 0.73, 11.44], [15.86, 1.69, 11.27], [12.97, 2.4, 11.18], [6.36, 0.2, 12.62], [6.37, -7.62, 12.35], [3.35, -7.02, 12.37], [11.32, 1.76, 12.47], [11.33, -6.04, 12.43], [8.35, -5.46, 12.46], [5.36, -4.86, 12.46], [2.36, -4.24, 12.44], [16.28, 3.41, 12.4], [16.27, -4.46, 12.47], [13.28, -3.85, 12.43], [10.26, -3.21, 12.45], [7.35, -2.65, 12.48], [4.39, -2.05, 12.36], [1.4, -1.43, 12.28], [18.25, -2.22, 12.33], [15.23, -1.67, 12.34], [12.27, -1.06, 12.37], [9.3, -0.41, 12.51], [17.24, 0.56, 12.39], [14.29, 1.16, 12.43], [9.67, -6.58, 13.78], [6.68, -6.02, 13.74], [3.68, -5.39, 13.69], [14.61, -5.01, 13.69], [11.65, -4.39, 13.76], [8.66, -3.78, 13.77], [5.68, -3.17, 13.71], [2.71, -2.55, 13.62], [19.57, -3.37, 13.64], [16.6, -2.77, 13.65], [13.62, -2.19, 13.68], [10.65, -1.57, 13.73], [7.68, -0.98, 13.76], [4.69, -0.38, 13.7], [4.67, -8.22, 13.65], [18.59, -0.55, 13.64], [15.61, 0.02, 13.64], [12.64, 0.62, 13.66], [9.66, 1.26, 13.71], [17.6, 2.24, 13.6], [14.61, 2.82, 13.64], [8.01, 0.72, 14.96], [7.98, -7.13, 14.97], [5.0, -6.53, 14.93], [12.95, 2.32, 14.9], [12.98, -5.53, 14.92], [10.01, -4.94, 14.95], [7.01, -4.35, 14.96], [4.03, -3.71, 14.89], [3.02, -8.76, 14.82], [17.92, -3.95, 14.84], [14.94, -3.33, 14.89], [11.98, -2.71, 14.95], [8.98, -2.1, 14.97], [6.02, -1.51, 14.95], [3.04, -0.91, 14.84], [2.0, -5.92, 14.86], [16.94, -1.1, 14.86], [13.96, -0.5, 14.87], [11.0, 0.11, 14.91], [1.02, -3.09, 14.85], [15.91, 1.72, 14.87], [11.32, -6.04, 16.16], [8.32, -5.47, 16.2], [5.33, -4.89, 16.17], [16.27, -4.47, 16.1], [13.29, -3.84, 16.15], [10.32, -3.24, 16.17], [7.34, -2.67, 16.16], [4.34, -2.05, 16.11], [3.35, -7.06, 16.06], [18.25, -2.24, 16.05], [15.28, -1.63, 16.08], [12.31, -1.03, 16.12], [9.33, -0.45, 16.15], [6.35, 0.15, 16.16], [6.34, -7.65, 16.13], [2.35, -4.27, 16.09], [17.27, 0.56, 16.05], [14.29, 1.18, 16.08], [11.32, 1.79, 16.11], [1.35, -1.42, 16.05], [19.24, -5.07, 16.05], [8.64, -3.95, 9.57]]}, "notes_on_the_results": {"doubts": ["For F as an interstitial, at the interface: the host can rebuild around it into a structure that is 1.37 eV lower in r²SCAN, at the relaxations' settings. That was set aside, so its forms here are only metastable, and a route through rebuilt ones might have a lower top.", "For F as an interstitial, at the interface: its lowest form also has Ru of the clean cell over 0.7 Å from any site, as when the guest pushes an atom aside or takes its place, or the other material flexes."]}, "run_times": ["search for forms and paths on the learned potential PET-MAD (304 atoms): 11,076 s on 16 vCPUs (AMD EPYC).", "r²SCAN relaxations of forms, paths and saddles in the DFT code, 12 runs (304 atoms): 37 to 430 s each on one H100.", "force constants on the learned potential PET-MAD, from which DFT's optimiser starts, 11 runs (304 atoms): 129 to 770 s each on 8 vCPUs (AMD EPYC, Intel Xeon).", "search for forms and paths on the learned potential PET-MAD, 19 runs (129 to 304 atoms): 4 to 1,260 s each on 8 vCPUs (AMD EPYC, Intel Xeon).", "r²SCAN single point, with a search for lower electronic states, in the DFT code, 15 runs (129 to 304 atoms): 78 to 140 s each on one H100.", "PBEsol stresses of the perfect crystal, for its lattice, in the DFT code (2 atoms): 5 s on 16 vCPUs (AMD EPYC).", "PBEsol single point, with a search for lower electronic states, in the DFT code, 7 runs (129 to 304 atoms): 24 to 49 s each on one H100.", "RPBE stresses of the perfect crystal, for its lattice, in the DFT code (2 atoms): 5 s on 16 vCPUs (AMD EPYC).", "RPBE single point, with a search for lower electronic states, in the DFT code, 7 runs (129 to 304 atoms): 24 to 54 s each on one H100.", "r²SCAN relaxations of forms, paths and saddles in the DFT code, 24 runs (129 atoms): 36 to 2,987 s each on 8 vCPUs (AMD EPYC, AMD EPYC 9755, Intel Xeon, Intel Xeon 6975P-C).", "r²SCAN single point, with a search for lower electronic states, in the DFT code (128 atoms): 607 s on 16 vCPUs (Intel Xeon).", "PBEsol single point, with a search for lower electronic states, in the DFT code (128 atoms): 121 s on 16 vCPUs (AMD EPYC).", "RPBE single point, with a search for lower electronic states, in the DFT code (128 atoms): 146 s on 16 vCPUs (AMD EPYC)."]}